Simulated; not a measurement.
{"formula": "Pd2MnSn", "space_group": "Fm-3m", "property": "relaxed structure and ground state", "method": {"name": "r²SCANh", "program": "dft", "in_general": "The crystal is relaxed with density functional theory in a plane-wave PAW code, using r²SCANh, a hybrid of r²SCAN with a tenth of exact exchange, with spin. DFT starts from a learned potential's guess (PET-MAD or PET-OMat) where that lies near the starting structure, and from the starting structure too where the guess goes far. A few collinear magnetic orders are tried wherever a moment survives, and the relaxation keeps the starting symmetry unless such an order lowers it. All this is at 0 K, for perfectly ordered crystals, without zero-point energy, spin–orbit coupling, a Hubbard U or long-range dispersion forces. Here r²SCAN relaxes each crystal first and searches its magnetic orders. r²SCANh then relaxes it again on a coarser k-mesh, and its energy is corrected to the usual mesh by the change that r²SCAN shows between the two. That leaves an error of about 2 meV per atom in an insulator, and up to 20 in a metal. Where both functionals give a crystal no moments and a gap of over 0.15 eV, and r²SCAN shows that the coarser mesh displaces its structure, that is corrected in the same way.", "caveats": ["In a magnetic alloy or element, r²SCANh has several states of the d orbitals, and one of lower symmetry may lie below this one. In our tests in HSE06 one did in four of eight such metals, by 0.04 to 0.21 eV per atom. Opposed spins can themselves lower the symmetry and reach such a state, so the difference between the two orders may be off by as much."]}, "notes": ["In a magnetic alloy or element, r²SCANh has several states of the d orbitals, and one of lower symmetry may lie below this one. In our tests in HSE06 one did in four of eight such metals, by 0.04 to 0.21 eV per atom. Opposed spins can themselves lower the symmetry and reach such a state, so the difference between the two orders may be off by as much.", "r²SCANh began from r²SCAN's result, and ran on a coarser k-mesh. Its energy is corrected to the usual mesh by the change that r²SCAN shows between the two, which in a metal leaves it uncertain by 5 to 20 meV per atom."], "structure": {"cell": {"a": 6.397}, "sites": [["Pd", "8c", 0.25, 0.25, 0.25], ["Mn", "4a", 0, 0, 0], ["Sn", "4b", 0.5, 0.5, 0.5]], "relaxed_in": "r²SCANh", "starting_structure": "a measured one from the Crystallography Open Database", "before_relaxation": {"space_group": "Fm-3m", "cell": {"a": 6.383}, "sites": [["Pd", "8c", 0.25, 0.25, 0.25], ["Mn", "4a", 0, 0, 0], ["Sn", "4b", 0.5, 0.5, 0.5]]}}, "values": {"volume_Å3_per_atom": 16.36, "density_g_per_cm3": 9.81, "formation_energy_eV_per_atom": -0.621, "band_gap_eV": 0.0, "magnetic_order": "ferromagnetic", "net_spin_moment_μB_per_formula_unit": 4.51, "largest_atomic_spin_moment_μB": 4.35}, "measured": ["Measured at an unlisted temperature: a = 6.383 Å (Physica Status Solidi, Sectio A: Applied Research 3, 959, 1970; COD 1538726). The relaxed volume is 0.7% larger."], "notes_on_the_results": {"notes": ["Relaxed Pd₂MnSn: space group Fm-3m, 4 atoms in the primitive cell, 16.36 Å³ per atom, 9.81 g/cm³", "Neighbours: Pd has 4 Sn at 2.77 Å, 4 Mn at 2.77 Å and 6 Pd at 3.20 Å. Mn has 8 Pd at 2.77 Å and 6 Sn at 3.20 Å. Sn has 8 Pd at 2.77 Å and 6 Mn at 3.20 Å.", "Formation energy: −0.621 eV per atom, from fcc Pd (space group Fm-3m, ferromagnetic in the lowest state that our search found in r²SCANh, unlike the real metal), antiferromagnetic δ-Mn (space group Im-3m, not its usual form) and grey Sn (space group Fd-3m).", "Magnetism: ferromagnetic, with a net moment of 4.51 μB per formula unit (μ₀M = 0.803 T). The moments within atomic spheres, whose radii are about 0.4 of each atom's shortest bond and so grow with it, are Pd 0.08, Mn 4.35, Sn −0.04 μB. r²SCAN searched the magnetic orders from five collinear starts, and its best with opposed spins was then relaxed in r²SCANh too. In r²SCANh that lies 22 meV per Mn above parallel spins, give or take 80 on these k-meshes, which is too little to rank them. In r²SCAN itself, the best order with opposed spins lies 39 meV per Mn above parallel spins.", "r²SCAN had relaxed the crystal to 16.30 Å³ per atom.", "Band gap (r²SCANh): none, so it is a metal."]}, "run_times": {"this_calculation": ["r²SCAN single point, 9 runs (spin-polarised): from 4 s (4 atoms, 8×8×8 k-mesh, light settings) to 21 s (16 atoms, 128 k-points, light settings) on 4 vCPUs, summing to 95 s.", "r²SCAN single point, 3 runs (spin-polarised): from 9 s (8 atoms, 864 k-points) to 35 s (16 atoms, 1,024 k-points) on 16 vCPUs, summing to 60 s.", "r²SCAN relaxation, 3 runs (4 atoms, spin-polarised, 4 steps): from 7 s (8×8×8 k-mesh) to 25 s (16×16×16 k-mesh) on 4 vCPUs, summing to 42 s.", "r²SCAN relaxation (8 atoms, 256 k-points, spin-polarised, 5 steps): 8 s on 16 vCPUs (AMD EPYC).", "r²SCANh single point, 4 runs (spin-polarised): from 39 s (4 atoms, 8×8×8 k-mesh) to 6.9 min (8 atoms, 256 k-points) on 16 vCPUs, summing to 11 min.", "r²SCANh relaxation, 2 runs (spin-polarised, 4 steps): 4.6 min (4 atoms, 8×8×8 k-mesh) and 24 min (8 atoms, 256 k-points) on 16 vCPUs (Intel Xeon).", "Together these used 11 vCPU-hours."]}}